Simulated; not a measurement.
{"formula": "LaSc3(BO3)4", "space_group": "C2/c", "property": "shifts of the vibrations at Γ with pressure", "method": {"name": "harmonic modes at Γ, from force constants by perturbation theory in r²SCAN, in cells with 2% less and more volume, with the shape and atoms relaxed", "program": "The DFT code, with our own scripts for the modes and their slopes", "known_error": "In our tests on 14 insulators without moments, half of 62 measured slopes, all under 10 cm⁻¹ per GPa, were met within 0.4, and nine in ten within 1.1."}, "notes": ["A Grüneisen parameter is −d ln ν/d ln V, and a slope is that times the frequency over the bulk modulus, both at zero pressure and 0 K.", "Under 50 cm⁻¹ neither a Grüneisen parameter nor a slope counts as a value, since a small error in the forces can change them much.", "In our tests, two codes' Grüneisen parameters differed by up to 0.15 for lines above 170 cm⁻¹, and mostly by up to 0.4 for those from 90 to 150, and none under 90 was compared. For a line near 90 cm⁻¹ that pressure softens fast, they were −5.9 and −4.4.", "Polar modes are taken at their transverse frequencies.", "The cell's angles change too, so the axes' changes needn't add up to the volume's.", "The remaining notes are on the crystal's structure and ground state.", "The gap in r²SCAN is typically 20 to 30% too narrow, by our tests."], "caution": "Some of these results are doubtful; see the notes after them.", "structure": {"cell": {"a": 7.732, "b": 9.886, "c": 12.071, "beta": 105.33}, "sites": [["La", "4e", 0, 0.0372, 0.25], ["Sc", "4e", 0, 0.575, 0.25], ["Sc", "8f", 0.0487, 0.2509, 0.5258], ["B", "8f", 0.2014, 0.3056, 0.2258], ["B", "8f", 0.246, 0.025, 0.0002], ["O", "8f", 0.0684, 0.24, 0.1468], ["O", "8f", 0.0994, 0.0922, 0.9334], ["O", "8f", 0.11, 0.4062, 0.9313], ["O", "8f", 0.1634, 0.2716, 0.7061], ["O", "8f", 0.2025, 0.4428, 0.2417], ["O", "8f", 0.245, 0.1145, 0.4934]], "relaxed_in": "r²SCAN", "starting_structure": "a measured one from the Crystallography Open Database"}, "values": {"highest_mode_slope_cm-1_per_GPa": 5.9, "highest_mode_gruneisen_parameter": 0.64, "least_gruneisen_parameter_of_modes_from_50_cm-1": -1.4, "modes": [{"frequency_cm-1": 45, "symmetry": "Bu", "allowed_in": "infrared", "gruneisen_parameter": null, "slope_cm-1_per_GPa": null, "kinetic_energy_and_motion": "O 45%, La 33%, Sc 18%"}, {"frequency_cm-1": 46, "symmetry": "Bg", "allowed_in": "Raman", "gruneisen_parameter": null, "slope_cm-1_per_GPa": null, "kinetic_energy_and_motion": "La 67%, O 24%"}, {"frequency_cm-1": 64, "symmetry": "Ag", "allowed_in": "Raman", "gruneisen_parameter": 0.4, "slope_cm-1_per_GPa": 0.2, "kinetic_energy_and_motion": "La 76%, O 20%"}, {"frequency_cm-1": 85, "symmetry": "Au", "allowed_in": "infrared", "gruneisen_parameter": 0.7, "slope_cm-1_per_GPa": 0.4, "kinetic_energy_and_motion": "La 47%, O 39%"}, {"frequency_cm-1": 86, "symmetry": "Bg", "allowed_in": "Raman", "gruneisen_parameter": -0.6, "slope_cm-1_per_GPa": -0.4, "kinetic_energy_and_motion": "La 75%"}, {"frequency_cm-1": 95, "symmetry": "Bu", "allowed_in": "infrared", "gruneisen_parameter": -1.4, "slope_cm-1_per_GPa": -0.9, "kinetic_energy_and_motion": "La 38%, O 37%, Sc 19%"}, {"frequency_cm-1": 114, "symmetry": "Ag", "allowed_in": "Raman", "gruneisen_parameter": -0.7, "slope_cm-1_per_GPa": -0.5, "kinetic_energy_and_motion": "O 49%, Sc 41%"}, {"frequency_cm-1": 115, "symmetry": "Au", "allowed_in": "infrared", "gruneisen_parameter": -0.1, "slope_cm-1_per_GPa": -0.1, "kinetic_energy_and_motion": "Sc 52%, O 36%"}, {"frequency_cm-1": 127, "symmetry": "Bu", "allowed_in": "infrared", "gruneisen_parameter": 0.0, "slope_cm-1_per_GPa": 0.0, "kinetic_energy_and_motion": "La 38%, O 31%, Sc 25%"}, {"frequency_cm-1": 133, "symmetry": "Bg", "allowed_in": "Raman", "gruneisen_parameter": -0.3, "slope_cm-1_per_GPa": -0.3, "kinetic_energy_and_motion": "O 64%, Sc 17%"}, {"frequency_cm-1": 141, "symmetry": "Ag", "allowed_in": "Raman", "gruneisen_parameter": -0.5, "slope_cm-1_per_GPa": -0.5, "kinetic_energy_and_motion": "O 60%, Sc 30%"}, {"frequency_cm-1": 149, "symmetry": "Au", "allowed_in": "infrared", "gruneisen_parameter": -0.4, "slope_cm-1_per_GPa": -0.4, "kinetic_energy_and_motion": "O 65%, Sc 24%"}, {"frequency_cm-1": 155, "symmetry": "Bg", "allowed_in": "Raman", "gruneisen_parameter": 0.4, "slope_cm-1_per_GPa": 0.4, "kinetic_energy_and_motion": "O 63%, Sc 24%"}, {"frequency_cm-1": 164, "symmetry": "Au", "allowed_in": "infrared", "gruneisen_parameter": -0.6, "slope_cm-1_per_GPa": -0.7, "kinetic_energy_and_motion": "O 73%"}, {"frequency_cm-1": 165, "symmetry": "Bg", "allowed_in": "Raman", "gruneisen_parameter": 0.3, "slope_cm-1_per_GPa": 0.3, "kinetic_energy_and_motion": "O 61%, Sc 23%"}, {"frequency_cm-1": 167, "symmetry": "Ag", "allowed_in": "Raman", "gruneisen_parameter": -0.1, "slope_cm-1_per_GPa": -0.1, "kinetic_energy_and_motion": "O 64%, Sc 23%"}, {"frequency_cm-1": 170, "symmetry": "Bu", "allowed_in": "infrared", "gruneisen_parameter": -0.75, "slope_cm-1_per_GPa": -0.9, "kinetic_energy_and_motion": "O 67%, Sc 22%"}, {"frequency_cm-1": 175, "symmetry": "Bg", "allowed_in": "Raman", "gruneisen_parameter": -0.25, "slope_cm-1_per_GPa": -0.3, "kinetic_energy_and_motion": "O 64%, Sc 27%"}, {"frequency_cm-1": 179, "symmetry": "Ag", "allowed_in": "Raman", "gruneisen_parameter": -0.97, "slope_cm-1_per_GPa": -1.2, "kinetic_energy_and_motion": "O 56%, Sc 32%"}, {"frequency_cm-1": 188, "symmetry": "Ag", "allowed_in": "Raman", "gruneisen_parameter": 0.22, "slope_cm-1_per_GPa": 0.3, "kinetic_energy_and_motion": "O 67%, Sc 22%"}, {"frequency_cm-1": 190, "symmetry": "Au", "allowed_in": "infrared", "gruneisen_parameter": 0.22, "slope_cm-1_per_GPa": 0.3, "kinetic_energy_and_motion": "O 51%, Sc 41%"}, {"frequency_cm-1": 193, "symmetry": "Bg", "allowed_in": "Raman", "gruneisen_parameter": 0.01, "slope_cm-1_per_GPa": 0.0, "kinetic_energy_and_motion": "O 82%; turns BO₃ groups"}, {"frequency_cm-1": 202, "symmetry": "Bu", "allowed_in": "infrared", "gruneisen_parameter": 0.21, "slope_cm-1_per_GPa": 0.3, "kinetic_energy_and_motion": "O 82%"}, {"frequency_cm-1": 206, "symmetry": "Bu", "allowed_in": "infrared", "gruneisen_parameter": 0.22, "slope_cm-1_per_GPa": 0.3, "kinetic_energy_and_motion": "O 50%, Sc 34%"}, {"frequency_cm-1": 213, "symmetry": "Bu", "allowed_in": "infrared", "gruneisen_parameter": -0.03, "slope_cm-1_per_GPa": -0.1, "kinetic_energy_and_motion": "O 66%, Sc 27%"}, {"frequency_cm-1": 226, "symmetry": "Au", "allowed_in": "infrared", "gruneisen_parameter": 0.04, "slope_cm-1_per_GPa": 0.1, "kinetic_energy_and_motion": "O 82%"}, {"frequency_cm-1": 229, "symmetry": "Ag", "allowed_in": "Raman", "gruneisen_parameter": 0.47, "slope_cm-1_per_GPa": 0.7, "kinetic_energy_and_motion": "O 86%; shifts BO₃ groups"}, {"frequency_cm-1": 231, "symmetry": "Bg", "allowed_in": "Raman", "gruneisen_parameter": 0.25, "slope_cm-1_per_GPa": 0.4, "kinetic_energy_and_motion": "O 52%, Sc 34%"}, {"frequency_cm-1": 233, "symmetry": "Au", "allowed_in": "infrared", "gruneisen_parameter": 0.07, "slope_cm-1_per_GPa": 0.1, "kinetic_energy_and_motion": "O 81%"}, {"frequency_cm-1": 239, "symmetry": "Ag", "allowed_in": "Raman", "gruneisen_parameter": 0.42, "slope_cm-1_per_GPa": 0.7, "kinetic_energy_and_motion": "O 75%"}, {"frequency_cm-1": 241, "symmetry": "Bg", "allowed_in": "Raman", "gruneisen_parameter": 0.55, "slope_cm-1_per_GPa": 0.9, "kinetic_energy_and_motion": "O 74%"}, {"frequency_cm-1": 242, "symmetry": "Bu", "allowed_in": "infrared", "gruneisen_parameter": 0.84, "slope_cm-1_per_GPa": 1.4, "kinetic_energy_and_motion": "O 79%, Sc 17%; turns BO₃ groups"}, {"frequency_cm-1": 246, "symmetry": "Bg", "allowed_in": "Raman", "gruneisen_parameter": 0.11, "slope_cm-1_per_GPa": 0.2, "kinetic_energy_and_motion": "O 54%, Sc 34%"}, {"frequency_cm-1": 259, "symmetry": "Bu", "allowed_in": "infrared", "gruneisen_parameter": 0.51, "slope_cm-1_per_GPa": 0.9, "kinetic_energy_and_motion": "O 70%, Sc 20%; turns BO₃ groups"}, {"frequency_cm-1": 265, "symmetry": "Ag", "allowed_in": "Raman", "gruneisen_parameter": 0.85, "slope_cm-1_per_GPa": 1.6, "kinetic_energy_and_motion": "O 61%, Sc 36%; turns BO₃ groups"}, {"frequency_cm-1": 269, "symmetry": "Bg", "allowed_in": "Raman", "gruneisen_parameter": 0.46, "slope_cm-1_per_GPa": 0.9, "kinetic_energy_and_motion": "O 52%, Sc 45%"}, {"frequency_cm-1": 269, "symmetry": "Au", "allowed_in": "infrared", "gruneisen_parameter": 0.44, "slope_cm-1_per_GPa": 0.8, "kinetic_energy_and_motion": "O 80%"}, {"frequency_cm-1": 275, "symmetry": "Bg", "allowed_in": "Raman", "gruneisen_parameter": 2.02, "slope_cm-1_per_GPa": 3.8, "kinetic_energy_and_motion": "O 71%"}, {"frequency_cm-1": 279, "symmetry": "Bu", "allowed_in": "infrared", "gruneisen_parameter": 1.89, "slope_cm-1_per_GPa": 3.6, "kinetic_energy_and_motion": "O 71%, Sc 20%"}, {"frequency_cm-1": 279, "symmetry": "Ag", "allowed_in": "Raman", "gruneisen_parameter": 0.42, "slope_cm-1_per_GPa": 0.8, "kinetic_energy_and_motion": "O 53%, Sc 32%; shifts BO₃ groups"}, {"frequency_cm-1": 280, "symmetry": "Au", "allowed_in": "infrared", "gruneisen_parameter": 0.57, "slope_cm-1_per_GPa": 1.1, "kinetic_energy_and_motion": "O 71%, Sc 24%"}, {"frequency_cm-1": 282, "symmetry": "Bu", "allowed_in": "infrared", "gruneisen_parameter": 0.3, "slope_cm-1_per_GPa": 0.6, "kinetic_energy_and_motion": "O 50%, Sc 37%"}, {"frequency_cm-1": 294, "symmetry": "Ag", "allowed_in": "Raman", "gruneisen_parameter": 0.51, "slope_cm-1_per_GPa": 1.0, "kinetic_energy_and_motion": "O 67%, Sc 30%"}, {"frequency_cm-1": 298, "symmetry": "Bu", "allowed_in": "infrared", "gruneisen_parameter": 1.52, "slope_cm-1_per_GPa": 3.1, "kinetic_energy_and_motion": "O 62%, Sc 34%"}, {"frequency_cm-1": 300, "symmetry": "Bg", "allowed_in": "Raman", "gruneisen_parameter": 0.99, "slope_cm-1_per_GPa": 2.0, "kinetic_energy_and_motion": "O 67%, Sc 28%; turns BO₃ groups"}, {"frequency_cm-1": 307, "symmetry": "Au", "allowed_in": "infrared", "gruneisen_parameter": 1.54, "slope_cm-1_per_GPa": 3.2, "kinetic_energy_and_motion": "O 74%"}, {"frequency_cm-1": 320, "symmetry": "Bg", "allowed_in": "Raman", "gruneisen_parameter": 1.52, "slope_cm-1_per_GPa": 3.4, "kinetic_energy_and_motion": "Sc 57%, O 40%"}, {"frequency_cm-1": 321, "symmetry": "Ag", "allowed_in": "Raman", "gruneisen_parameter": 1.32, "slope_cm-1_per_GPa": 2.9, "kinetic_energy_and_motion": "O 78%, Sc 17%; turns BO₃ groups"}, {"frequency_cm-1": 330, "symmetry": "Au", "allowed_in": "infrared", "gruneisen_parameter": 1.87, "slope_cm-1_per_GPa": 4.2, "kinetic_energy_and_motion": "O 82%; turns BO₃ groups"}, {"frequency_cm-1": 332, "symmetry": "Bu", "allowed_in": "infrared", "gruneisen_parameter": 2.6, "slope_cm-1_per_GPa": 5.9, "kinetic_energy_and_motion": "O 69%, Sc 21%; stretches Sc–O"}, {"frequency_cm-1": 335, "symmetry": "Bg", "allowed_in": "Raman", "gruneisen_parameter": 2.57, "slope_cm-1_per_GPa": 5.9, "kinetic_energy_and_motion": "O 68%, Sc 21%; stretches Sc–O"}, {"frequency_cm-1": 337, "symmetry": "Ag", "allowed_in": "Raman", "gruneisen_parameter": 1.73, "slope_cm-1_per_GPa": 4.0, "kinetic_energy_and_motion": "O 82%"}, {"frequency_cm-1": 354, "symmetry": "Au", "allowed_in": "infrared", "gruneisen_parameter": 2.24, "slope_cm-1_per_GPa": 5.5, "kinetic_energy_and_motion": "O 66%, Sc 28%; stretches Sc–O"}, {"frequency_cm-1": 355, "symmetry": "Ag", "allowed_in": "Raman", "gruneisen_parameter": 2.54, "slope_cm-1_per_GPa": 6.2, "kinetic_energy_and_motion": "O 68%, Sc 21%; stretches Sc–O"}, {"frequency_cm-1": 361, "symmetry": "Bg", "allowed_in": "Raman", "gruneisen_parameter": 2.44, "slope_cm-1_per_GPa": 6.1, "kinetic_energy_and_motion": "O 64%, Sc 30%; stretches Sc–O"}, {"frequency_cm-1": 366, "symmetry": "Au", "allowed_in": "infrared", "gruneisen_parameter": 2.09, "slope_cm-1_per_GPa": 5.3, "kinetic_energy_and_motion": "O 57%, Sc 39%; stretches Sc–O"}, {"frequency_cm-1": 373, "symmetry": "Bu", "allowed_in": "infrared", "gruneisen_parameter": 2.68, "slope_cm-1_per_GPa": 6.9, "kinetic_energy_and_motion": "O 61%, Sc 33%; stretches Sc–O"}, {"frequency_cm-1": 376, "symmetry": "Ag", "allowed_in": "Raman", "gruneisen_parameter": 2.49, "slope_cm-1_per_GPa": 6.4, "kinetic_energy_and_motion": "O 65%, Sc 28%; stretches Sc–O"}, {"frequency_cm-1": 377, "symmetry": "Bu", "allowed_in": "infrared", "gruneisen_parameter": 2.31, "slope_cm-1_per_GPa": 6.0, "kinetic_energy_and_motion": "O 59%, Sc 36%; stretches Sc–O"}, {"frequency_cm-1": 379, "symmetry": "Bg", "allowed_in": "Raman", "gruneisen_parameter": 2.26, "slope_cm-1_per_GPa": 5.9, "kinetic_energy_and_motion": "O 60%, Sc 32%; stretches Sc–O"}, {"frequency_cm-1": 386, "symmetry": "Bg", "allowed_in": "Raman", "gruneisen_parameter": 2.58, "slope_cm-1_per_GPa": 6.8, "kinetic_energy_and_motion": "O 55%, Sc 38%; stretches Sc–O"}, {"frequency_cm-1": 387, "symmetry": "Bu", "allowed_in": "infrared", "gruneisen_parameter": 2.39, "slope_cm-1_per_GPa": 6.4, "kinetic_energy_and_motion": "O 65%, Sc 31%; stretches Sc–O"}, {"frequency_cm-1": 389, "symmetry": "Au", "allowed_in": "infrared", "gruneisen_parameter": 1.96, "slope_cm-1_per_GPa": 5.2, "kinetic_energy_and_motion": "O 58%, Sc 32%; stretches Sc–O"}, {"frequency_cm-1": 417, "symmetry": "Bu", "allowed_in": "infrared", "gruneisen_parameter": 1.96, "slope_cm-1_per_GPa": 5.6, "kinetic_energy_and_motion": "O 67%, Sc 31%; stretches Sc–O"}, {"frequency_cm-1": 422, "symmetry": "Ag", "allowed_in": "Raman", "gruneisen_parameter": 1.86, "slope_cm-1_per_GPa": 5.4, "kinetic_energy_and_motion": "O 72%, Sc 24%; stretches Sc–O"}, {"frequency_cm-1": 426, "symmetry": "Au", "allowed_in": "infrared", "gruneisen_parameter": 0.97, "slope_cm-1_per_GPa": 2.8, "kinetic_energy_and_motion": "O 62%, Sc 26%; stretches Sc–O"}, {"frequency_cm-1": 444, "symmetry": "Ag", "allowed_in": "Raman", "gruneisen_parameter": 2.06, "slope_cm-1_per_GPa": 6.3, "kinetic_energy_and_motion": "O 70%, Sc 23%; stretches Sc–O"}, {"frequency_cm-1": 447, "symmetry": "Bg", "allowed_in": "Raman", "gruneisen_parameter": 1.52, "slope_cm-1_per_GPa": 4.7, "kinetic_energy_and_motion": "O 70%, Sc 16%; stretches Sc–O"}, {"frequency_cm-1": 452, "symmetry": "Au", "allowed_in": "infrared", "gruneisen_parameter": 1.66, "slope_cm-1_per_GPa": 5.2, "kinetic_energy_and_motion": "O 77%; stretches Sc–O"}, {"frequency_cm-1": 575, "symmetry": "Bu", "allowed_in": "infrared", "gruneisen_parameter": 0.52, "slope_cm-1_per_GPa": 2.0, "kinetic_energy_and_motion": "O 86%; bends BO₃ groups"}, {"frequency_cm-1": 577, "symmetry": "Au", "allowed_in": "infrared", "gruneisen_parameter": 0.46, "slope_cm-1_per_GPa": 1.8, "kinetic_energy_and_motion": "O 87%; bends BO₃ groups"}, {"frequency_cm-1": 583, "symmetry": "Bg", "allowed_in": "Raman", "gruneisen_parameter": 0.52, "slope_cm-1_per_GPa": 2.1, "kinetic_energy_and_motion": "O 87%; bends BO₃ groups"}, {"frequency_cm-1": 594, "symmetry": "Bu", "allowed_in": "infrared", "gruneisen_parameter": 0.54, "slope_cm-1_per_GPa": 2.2, "kinetic_energy_and_motion": "O 87%; bends BO₃ groups"}, {"frequency_cm-1": 599, "symmetry": "Ag", "allowed_in": "Raman", "gruneisen_parameter": 0.38, "slope_cm-1_per_GPa": 1.6, "kinetic_energy_and_motion": "O 87%; bends BO₃ groups"}, {"frequency_cm-1": 602, "symmetry": "Bg", "allowed_in": "Raman", "gruneisen_parameter": 0.38, "slope_cm-1_per_GPa": 1.6, "kinetic_energy_and_motion": "O 87%; bends BO₃ groups"}, {"frequency_cm-1": 611, "symmetry": "Ag", "allowed_in": "Raman", "gruneisen_parameter": 0.57, "slope_cm-1_per_GPa": 2.4, "kinetic_energy_and_motion": "O 86%; bends BO₃ groups"}, {"frequency_cm-1": 617, "symmetry": "Au", "allowed_in": "infrared", "gruneisen_parameter": 0.56, "slope_cm-1_per_GPa": 2.4, "kinetic_energy_and_motion": "O 91%; bends BO₃ groups"}, {"frequency_cm-1": 630, "symmetry": "Bu", "allowed_in": "infrared", "gruneisen_parameter": 0.6, "slope_cm-1_per_GPa": 2.6, "kinetic_energy_and_motion": "O 86%; bends BO₃ groups"}, {"frequency_cm-1": 631, "symmetry": "Bg", "allowed_in": "Raman", "gruneisen_parameter": 0.62, "slope_cm-1_per_GPa": 2.7, "kinetic_energy_and_motion": "O 85%; bends BO₃ groups"}, {"frequency_cm-1": 649, "symmetry": "Ag", "allowed_in": "Raman", "gruneisen_parameter": 0.6, "slope_cm-1_per_GPa": 2.7, "kinetic_energy_and_motion": "O 91%; bends BO₃ groups"}, {"frequency_cm-1": 650, "symmetry": "Bg", "allowed_in": "Raman", "gruneisen_parameter": 0.65, "slope_cm-1_per_GPa": 2.9, "kinetic_energy_and_motion": "O 87%; bends BO₃ groups"}, {"frequency_cm-1": 650, "symmetry": "Au", "allowed_in": "infrared", "gruneisen_parameter": 0.51, "slope_cm-1_per_GPa": 2.3, "kinetic_energy_and_motion": "O 84%, B 16%; bends BO₃ groups"}, {"frequency_cm-1": 656, "symmetry": "Bu", "allowed_in": "infrared", "gruneisen_parameter": 0.54, "slope_cm-1_per_GPa": 2.4, "kinetic_energy_and_motion": "O 84%, B 16%; bends BO₃ groups"}, {"frequency_cm-1": 662, "symmetry": "Ag", "allowed_in": "Raman", "gruneisen_parameter": 0.59, "slope_cm-1_per_GPa": 2.7, "kinetic_energy_and_motion": "O 82%, B 17%; bends BO₃ groups"}, {"frequency_cm-1": 663, "symmetry": "Au", "allowed_in": "infrared", "gruneisen_parameter": 0.55, "slope_cm-1_per_GPa": 2.5, "kinetic_energy_and_motion": "O 76%, B 20%; bends BO₃ groups"}, {"frequency_cm-1": 698, "symmetry": "Bu", "allowed_in": "infrared", "gruneisen_parameter": -0.35, "slope_cm-1_per_GPa": -1.7, "kinetic_energy_and_motion": "B 76%, O 24%; bends BO₃ groups"}, {"frequency_cm-1": 719, "symmetry": "Bg", "allowed_in": "Raman", "gruneisen_parameter": -0.24, "slope_cm-1_per_GPa": -1.2, "kinetic_energy_and_motion": "B 71%, O 28%; bends BO₃ groups"}, {"frequency_cm-1": 723, "symmetry": "Ag", "allowed_in": "Raman", "gruneisen_parameter": -0.15, "slope_cm-1_per_GPa": -0.8, "kinetic_energy_and_motion": "B 70%, O 29%; bends BO₃ groups"}, {"frequency_cm-1": 733, "symmetry": "Au", "allowed_in": "infrared", "gruneisen_parameter": -0.1, "slope_cm-1_per_GPa": -0.5, "kinetic_energy_and_motion": "B 66%, O 33%; bends BO₃ groups"}, {"frequency_cm-1": 736, "symmetry": "Bu", "allowed_in": "infrared", "gruneisen_parameter": -0.15, "slope_cm-1_per_GPa": -0.8, "kinetic_energy_and_motion": "B 72%, O 27%; bends BO₃ groups"}, {"frequency_cm-1": 739, "symmetry": "Bg", "allowed_in": "Raman", "gruneisen_parameter": -0.11, "slope_cm-1_per_GPa": -0.6, "kinetic_energy_and_motion": "B 72%, O 27%; bends BO₃ groups"}, {"frequency_cm-1": 741, "symmetry": "Ag", "allowed_in": "Raman", "gruneisen_parameter": -0.12, "slope_cm-1_per_GPa": -0.6, "kinetic_energy_and_motion": "B 71%, O 29%; bends BO₃ groups"}, {"frequency_cm-1": 748, "symmetry": "Au", "allowed_in": "infrared", "gruneisen_parameter": -0.02, "slope_cm-1_per_GPa": -0.1, "kinetic_energy_and_motion": "B 65%, O 33%; bends BO₃ groups"}, {"frequency_cm-1": 955, "symmetry": "Bu", "allowed_in": "infrared", "gruneisen_parameter": 0.59, "slope_cm-1_per_GPa": 3.9, "kinetic_energy_and_motion": "O 100%; stretches B–O symmetrically"}, {"frequency_cm-1": 956, "symmetry": "Au", "allowed_in": "infrared", "gruneisen_parameter": 0.6, "slope_cm-1_per_GPa": 3.9, "kinetic_energy_and_motion": "O 100%; stretches B–O symmetrically"}, {"frequency_cm-1": 964, "symmetry": "Ag", "allowed_in": "Raman", "gruneisen_parameter": 0.6, "slope_cm-1_per_GPa": 4.0, "kinetic_energy_and_motion": "O 100%; stretches B–O symmetrically"}, {"frequency_cm-1": 969, "symmetry": "Bg", "allowed_in": "Raman", "gruneisen_parameter": 0.58, "slope_cm-1_per_GPa": 3.8, "kinetic_energy_and_motion": "O 99%; stretches B–O symmetrically"}, {"frequency_cm-1": 977, "symmetry": "Bg", "allowed_in": "Raman", "gruneisen_parameter": 0.71, "slope_cm-1_per_GPa": 4.8, "kinetic_energy_and_motion": "O 99%; stretches B–O symmetrically"}, {"frequency_cm-1": 980, "symmetry": "Bu", "allowed_in": "infrared", "gruneisen_parameter": 0.7, "slope_cm-1_per_GPa": 4.7, "kinetic_energy_and_motion": "O 99%; stretches B–O symmetrically"}, {"frequency_cm-1": 987, "symmetry": "Au", "allowed_in": "infrared", "gruneisen_parameter": 0.75, "slope_cm-1_per_GPa": 5.1, "kinetic_energy_and_motion": "O 99%; stretches B–O symmetrically"}, {"frequency_cm-1": 991, "symmetry": "Ag", "allowed_in": "Raman", "gruneisen_parameter": 0.72, "slope_cm-1_per_GPa": 4.9, "kinetic_energy_and_motion": "O 99%; stretches B–O symmetrically"}, {"frequency_cm-1": 1208, "symmetry": "Bu", "allowed_in": "infrared", "gruneisen_parameter": 0.64, "slope_cm-1_per_GPa": 5.3, "kinetic_energy_and_motion": "B 76%, O 23%; stretches B–O antisymmetrically"}, {"frequency_cm-1": 1211, "symmetry": "Au", "allowed_in": "infrared", "gruneisen_parameter": 0.64, "slope_cm-1_per_GPa": 5.3, "kinetic_energy_and_motion": "B 75%, O 24%; stretches B–O antisymmetrically"}, {"frequency_cm-1": 1221, "symmetry": "Bg", "allowed_in": "Raman", "gruneisen_parameter": 0.56, "slope_cm-1_per_GPa": 4.7, "kinetic_energy_and_motion": "B 73%, O 27%; stretches B–O antisymmetrically"}, {"frequency_cm-1": 1226, "symmetry": "Ag", "allowed_in": "Raman", "gruneisen_parameter": 0.55, "slope_cm-1_per_GPa": 4.7, "kinetic_energy_and_motion": "B 73%, O 27%; stretches B–O antisymmetrically"}, {"frequency_cm-1": 1232, "symmetry": "Bu", "allowed_in": "infrared", "gruneisen_parameter": 0.74, "slope_cm-1_per_GPa": 6.3, "kinetic_energy_and_motion": "B 74%, O 26%; stretches B–O antisymmetrically"}, {"frequency_cm-1": 1241, "symmetry": "Ag", "allowed_in": "Raman", "gruneisen_parameter": 0.72, "slope_cm-1_per_GPa": 6.1, "kinetic_energy_and_motion": "B 75%, O 25%; stretches B–O antisymmetrically"}, {"frequency_cm-1": 1245, "symmetry": "Au", "allowed_in": "infrared", "gruneisen_parameter": 0.71, "slope_cm-1_per_GPa": 6.1, "kinetic_energy_and_motion": "B 74%, O 25%; stretches B–O antisymmetrically"}, {"frequency_cm-1": 1247, "symmetry": "Bg", "allowed_in": "Raman", "gruneisen_parameter": 0.61, "slope_cm-1_per_GPa": 5.2, "kinetic_energy_and_motion": "B 75%, O 25%; stretches B–O antisymmetrically"}, {"frequency_cm-1": 1260, "symmetry": "Ag", "allowed_in": "Raman", "gruneisen_parameter": 0.66, "slope_cm-1_per_GPa": 5.7, "kinetic_energy_and_motion": "B 75%, O 25%; stretches B–O antisymmetrically"}, {"frequency_cm-1": 1262, "symmetry": "Bu", "allowed_in": "infrared", "gruneisen_parameter": 0.59, "slope_cm-1_per_GPa": 5.1, "kinetic_energy_and_motion": "B 72%, O 27%; stretches B–O antisymmetrically"}, {"frequency_cm-1": 1262, "symmetry": "Bg", "allowed_in": "Raman", "gruneisen_parameter": 0.77, "slope_cm-1_per_GPa": 6.7, "kinetic_energy_and_motion": "B 73%, O 26%; stretches B–O antisymmetrically"}, {"frequency_cm-1": 1267, "symmetry": "Au", "allowed_in": "infrared", "gruneisen_parameter": 0.68, "slope_cm-1_per_GPa": 5.9, "kinetic_energy_and_motion": "B 74%, O 25%; stretches B–O antisymmetrically"}, {"frequency_cm-1": 1298, "symmetry": "Bu", "allowed_in": "infrared", "gruneisen_parameter": 0.72, "slope_cm-1_per_GPa": 6.5, "kinetic_energy_and_motion": "B 73%, O 26%; stretches B–O antisymmetrically"}, {"frequency_cm-1": 1309, "symmetry": "Ag", "allowed_in": "Raman", "gruneisen_parameter": 0.67, "slope_cm-1_per_GPa": 6.0, "kinetic_energy_and_motion": "B 73%, O 27%; stretches B–O antisymmetrically"}, {"frequency_cm-1": 1322, "symmetry": "Bg", "allowed_in": "Raman", "gruneisen_parameter": 0.68, "slope_cm-1_per_GPa": 6.2, "kinetic_energy_and_motion": "B 71%, O 29%; stretches B–O antisymmetrically"}, {"frequency_cm-1": 1355, "symmetry": "Au", "allowed_in": "infrared", "gruneisen_parameter": 0.64, "slope_cm-1_per_GPa": 5.9, "kinetic_energy_and_motion": "B 70%, O 30%; stretches B–O antisymmetrically"}], "bulk_modulus_GPa": 145, "percent_change_of_axes_for_1_percent_of_volume": {"a": 0.54, "b": 0.08, "c": 0.46}}, "ground_state": {"method": "r²SCAN", "program": "dft", "energy_above_hull_meV_per_atom": 0, "magnetic_order": "none"}, "notes_on_the_results": {"notes": ["The lines at 45 and 46 cm⁻¹ move too unevenly on the two sides to have a single slope. Squeezing and stretching give Grüneisen parameters of 1.29 and −5.84 at 45 cm⁻¹; −3.58 and −8.13 at 46 cm⁻¹. Any other figure for such a line is the mean of the two sides', and counts as no value.", "A separate calculation of its harmonic spectrum, by frozen waves, found no imaginary mode at its own wavevectors."]}, "run_times": {"this_property": ["r²SCAN relaxation in a fixed cell, 9 runs (40 atoms, 96 k-points): from 33 s (4 steps) to 52 s (5 steps) on 16 vCPUs (AMD EPYC), summing to 6.3 min.", "r²SCAN DFPT Γ-point phonons with their ground state, 3 runs (40 atoms, 24 k-points): 57 to 67 s each on 16 vCPUs (AMD EPYC), summing to 3.1 min.", "Together these used 2.5 vCPU-hours."]}}